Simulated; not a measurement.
{"material": "amorphous SiO₂/largely crystalline HfO₂ with an oxide layer of 50% Ga and 50% Po", "family": "dipole layers between amorphous silica and largely crystalline hafnia", "design": {"dopant": "Ga", "codopant": "Po", "share": 50}, "added_cations_1e14_per_cm2": {"Ga": 3.63, "Po": 3.63}, "method": "Learned potentials made this structure. NEP89 quenched the two films, and PET-MAD relaxed them, and then, with every mass set to 25 u, melted the middle of the stack at 5000 K, held it at 3200 K for 4.5 ps, cooled it to 1400 K in 9 ps and then to 100 K, and relaxed it. r²SCAN at 500 eV (PAW, Γ point, dipole correction) then relaxed it for up to 12 steps, towards 0.12 eV/Å. Atoms tagged 0 stayed where the potentials put them, and those tagged 2 moved as one body. The undoped stacks' and crystalline oxides' values were calculated beforehand in the DFT code, with the same PAW files. A threshold shift is the vacuum step of a blank, which is the same stack with a layer of HfO₂, less this stack's.", "check_against_measurements": "This method missed its check: for six elements, differences between mean shifts were 0.32 V off, where 0.25 was allowed and predicting no change gives 0.44. That supports a large change's direction, and not its size. The other quantities are unchecked. No measured shift was compared for Ga. No measured shift was compared for Po.", "limits": "There is no silicon channel, gate metal or fixed charge, and the layer was put at the interface by hand. The potentials have no explicit long-range electrostatics. PET-MAD's energies favour large dipoles more than r²SCAN's do, so it probably exaggerates differences between layers. The slab's free faces can set its gap. The melt's height is fixed by an assumed volume for each oxide, which the added thickness mostly repeats.", "note": "This is one small glass. Its step scatters from glass to glass by 0.6 to 1.2 V, depending on the layer, so only the mean of many is a prediction. A state's shares are as the DFT code divides it among the atoms, and another division would give other shares.", "zero_of_the_shifts": "The blank only adds HfO₂ to HfO₂, which should shift nothing, yet its vacuum step lies 0.26 ± 0.05 V from that of the stack with no layer, for an unknown cause. So the zero of these shifts is unsure by about that much, and those from the blank were mostly more negative than the measured ones.", "threshold_shift_of_all_cells_V": {"mean": -0.516, "standard_error": 0.066, "cells": 127, "mean_from_the_stack_with_no_layer": -0.252}, "r2SCAN": {"vacuum_step_hafnia_less_silica_eV": -1.812, "slab_gap_eV": 3.519, "highest_filled_state_shares": {"Si": 0.02, "O": 0.95, "Hf": 0.01, "Po": 0.01, "Ga": 0.01}, "lowest_empty_state_shares": {"Si": 0.01, "O": 0.47, "Hf": 0.09, "Po": 0.41, "Ga": 0.02}, "threshold_shift_V": -0.163, "largest_force_left_eV_per_angstrom": 0.475, "dopants": {"Ga": {"effective_coordination_number": 3.54, "oxygen_bond_angstrom": 1.825, "share_of_its_oxygens_on_Si": 0.33, "share_of_its_oxygens_on_Hf": 0.73}, "Po": {"effective_coordination_number": 4.06, "oxygen_bond_angstrom": 2.111, "share_of_its_oxygens_on_Si": 0.33, "share_of_its_oxygens_on_Hf": 0.72}}, "Si_O_Si_bridges": 39, "oxygens_on_one_Si": 18, "O_O_bonds": 0}, "structure_from_the_learned_potentials": {"cell_angstrom": [10.5, 10.5, 29.0], "elements": "Si Si O O O Si O Si Si O O Si O O Si O O O O O O Si O O Si Si Si Si O O O Si O O O O Si O Si O O O O O Si O O O Si O O Si O Si O O Si O O O Si O Si O O O O O Si O Si O O O O Hf O Hf O Hf O O Hf O Hf Hf O O Hf O O O Hf O Hf O Hf O O O Hf O Hf O Hf Hf O Hf O O O O O O O O O O O O Hf O O O O Hf Hf O O Hf O O O Hf Hf Hf O Hf O O Hf O O O Po O Po O O O O O O Ga O O Ga O O O O Po Ga Po O Ga", "tags": "0110110001000111101101101011110110011101111111001001001110100000110001002121111122221222211212122111112211122121112121212212121212222122211122111111111111111111111111", "positions_angstrom": [[5.265, 9.789, 6.141], [7.442, 5.842, 9.106], [3.647, 5.592, 14.11], [4.364, 3.748, 6.546], [8.446, 5.245, 10.231], [0.253, 4.948, 12.025], [2.082, 4.79, 7.196], [4.171, 7.804, 8.154], [0.012, 1.104, 6.868], [4.577, 0.457, 11.906], [4.382, 6.175, 7.873], [0.307, 8.926, 5.876], [2.952, 1.602, 7.351], [8.233, 2.729, 13.203], [9.866, 7.765, 11.172], [6.455, 5.225, 12.845], [7.328, 0.314, 12.073], [5.263, 8.869, 7.518], [10.268, 3.686, 11.102], [5.675, 8.009, 11.959], [6.665, 4.502, 8.666], [3.023, 0.262, 11.477], [1.8, 2.931, 9.074], [0.81, 10.486, 5.979], [7.909, 1.132, 13.327], [8.231, 9.89, 6.113], [6.725, 8.991, 15.82], [5.192, 7.161, 10.652], [1.74, 4.602, 12.546], [2.751, 3.113, 14.533], [0.596, 0.721, 8.366], [5.438, 4.455, 11.842], [8.145, 6.664, 15.005], [3.448, 6.298, 5.505], [4.139, 8.991, 5.215], [8.514, 7.494, 12.012], [1.42, 2.422, 15.127], [8.21, 2.726, 9.435], [2.056, 1.378, 8.684], [0.006, 9.08, 11.767], [9.44, 8.113, 9.662], [1.446, 0.809, 14.955], [6.506, 6.992, 9.722], [5.887, 3.011, 16.375], [9.316, 3.922, 9.822], [4.27, 3.624, 12.574], [1.498, 8.148, 5.085], [10.365, 4.466, 8.672], [9.2, 3.681, 14.091], [6.758, 9.815, 5.454], [2.825, 8.132, 7.296], [6.553, 3.073, 9.367], [8.307, 6.558, 7.965], [2.994, 7.885, 5.688], [4.115, 7.978, 9.757], [2.831, 0.524, 9.839], [3.046, 4.247, 13.408], [8.932, 0.849, 6.505], [1.873, 1.168, 12.206], [9.318, 9.075, 5.187], [3.603, 5.219, 6.766], [0.397, 2.699, 6.757], [4.455, 2.186, 7.152], [5.073, 0.924, 6.315], [6.107, 3.33, 10.895], [0.294, 6.415, 11.324], [5.297, 2.321, 8.551], [10.45, 8.149, 7.294], [1.056, 3.74, 7.866], [8.3, 9.136, 16.272], [9.045, 8.014, 8.124], [8.076, 9.159, 7.546], [2.038, 5.658, 23.855], [1.371, 2.739, 16.698], [9.033, 5.658, 23.852], [9.183, 8.429, 18.458], [9.341, 0.405, 13.718], [3.921, 5.583, 19.662], [10.363, 7.532, 17.041], [7.192, 0.242, 19.826], [9.026, 2.848, 23.911], [2.032, 0.407, 23.861], [0.284, 1.699, 23.489], [0.288, 0.446, 21.906], [9.849, 5.784, 16.314], [9.04, 9.537, 22.392], [9.038, 0.409, 23.863], [0.284, 3.172, 22.103], [3.785, 6.948, 23.488], [3.004, 7.976, 15.901], [5.525, 6.982, 19.799], [5.535, 8.098, 23.915], [7.179, 5.653, 19.617], [5.531, 0.407, 23.848], [1.0, 10.067, 13.101], [7.293, 0.44, 21.905], [2.036, 4.285, 22.384], [8.977, 4.463, 20.286], [1.896, 4.753, 20.202], [3.951, 9.268, 18.308], [5.466, 3.084, 18.432], [2.844, 6.67, 18.404], [9.031, 4.283, 22.386], [7.271, 5.694, 21.905], [0.086, 5.929, 19.852], [3.884, 0.419, 19.606], [0.09, 4.856, 18.077], [5.528, 4.288, 22.388], [2.038, 2.85, 23.912], [2.106, 9.808, 20.248], [2.035, 8.1, 23.913], [0.345, 9.068, 14.858], [6.847, 1.002, 14.555], [5.444, 9.673, 20.296], [7.29, 8.418, 22.103], [10.456, 2.356, 19.291], [5.531, 5.656, 23.866], [9.131, 9.887, 20.24], [3.773, 0.438, 21.9], [8.759, 6.975, 19.861], [5.536, 9.529, 22.384], [5.528, 2.848, 23.912], [0.083, 2.892, 14.373], [3.786, 8.414, 22.095], [7.379, 3.954, 18.397], [3.78, 1.698, 23.481], [1.638, 3.348, 18.531], [3.782, 3.162, 22.087], [5.562, 4.388, 20.291], [7.285, 6.947, 23.489], [0.288, 8.418, 22.093], [0.29, 5.695, 21.9], [7.278, 3.168, 22.093], [0.487, 0.438, 19.788], [0.288, 6.952, 23.483], [2.037, 9.536, 22.386], [3.79, 5.691, 21.904], [7.236, 6.999, 13.273], [0.987, 5.64, 15.307], [10.461, 10.067, 18.031], [7.281, 1.701, 23.483], [9.04, 8.098, 23.915], [8.02, 6.255, 17.613], [7.996, 1.458, 18.568], [9.878, 0.039, 15.772], [7.237, 9.081, 18.639], [2.066, 8.383, 17.715], [5.85, 10.179, 16.489], [4.692, 5.676, 11.03], [2.628, 9.326, 12.201], [8.672, 4.175, 15.55], [0.566, 7.76, 19.4], [6.473, 8.78, 14.195], [5.532, 8.362, 18.592], [5.998, 7.706, 16.626], [3.592, 3.879, 18.538], [5.861, 9.82, 12.441], [5.571, 1.652, 19.88], [9.621, 4.995, 13.213], [2.238, 1.646, 19.458], [5.467, 5.347, 18.005], [6.584, 5.613, 16.279], [2.497, 6.518, 15.09], [5.022, 1.351, 15.655], [4.346, 1.423, 17.701], [8.824, 3.042, 18.962]]}, "structure_after_r2SCAN": {"cell_angstrom": [10.5, 10.5, 29.0], "elements": "Si Si O O O Si O Si Si O O Si O O Si O O O O O O Si O O Si Si Si Si O O O Si O O O O Si O Si O O O O O Si O O O Si O O Si O Si O O Si O O O Si O Si O O O O O Si O Si O O O O Hf O Hf O Hf O O Hf O Hf Hf O O Hf O O O Hf O Hf O Hf O O O Hf O Hf O Hf Hf O Hf O O O O O O O O O O O O Hf O O O O Hf Hf O O Hf O O O Hf Hf Hf O Hf O O Hf O O O Po O Po O O O O O O Ga O O Ga O O O O Po Ga Po O Ga", "tags": "0110110001000111101101101011110110011101111111001001001110100000110001002121111122221222211212122111112211122121112121212212121212222122211122111111111111111111111111", "positions_angstrom": [[5.265, 9.789, 6.141], [7.417, 5.86, 9.105], [3.377, 5.411, 14.645], [4.364, 3.748, 6.546], [8.437, 5.31, 10.239], [0.065, 5.052, 12.197], [2.082, 4.79, 7.196], [4.171, 7.804, 8.154], [0.012, 1.104, 6.868], [4.445, 0.417, 11.931], [4.382, 6.175, 7.873], [0.307, 8.926, 5.876], [2.952, 1.602, 7.351], [7.88, 2.709, 13.376], [9.659, 7.862, 11.248], [6.227, 5.249, 12.894], [7.185, 0.266, 12.206], [5.263, 8.869, 7.518], [10.252, 3.816, 11.174], [5.534, 7.977, 11.997], [6.665, 4.502, 8.666], [2.928, 0.226, 11.442], [1.8, 2.929, 9.079], [0.81, 10.486, 5.979], [7.428, 1.153, 13.535], [8.231, 9.89, 6.113], [6.21, 8.871, 15.916], [5.101, 7.15, 10.662], [1.519, 4.789, 12.875], [2.432, 2.924, 14.599], [0.596, 0.721, 8.366], [5.201, 4.484, 11.891], [7.792, 6.575, 15.142], [3.448, 6.298, 5.505], [4.139, 8.991, 5.215], [8.324, 7.595, 12.117], [1.052, 2.231, 15.148], [8.158, 2.783, 9.589], [2.056, 1.378, 8.684], [-0.256, 9.274, 11.701], [9.35, 8.089, 9.69], [1.085, 0.61, 14.932], [6.433, 6.954, 9.758], [5.311, 2.881, 16.519], [9.311, 3.981, 9.863], [4.021, 3.746, 12.72], [1.498, 8.148, 5.085], [10.365, 4.466, 8.672], [8.941, 3.625, 14.182], [6.758, 9.815, 5.454], [2.825, 8.132, 7.296], [6.494, 3.11, 9.429], [8.307, 6.558, 7.965], [2.994, 7.885, 5.688], [4.073, 8.003, 9.749], [2.8, 0.503, 9.826], [2.806, 4.218, 13.665], [8.932, 0.849, 6.505], [1.772, 1.106, 12.196], [9.318, 9.075, 5.187], [3.603, 5.219, 6.766], [0.397, 2.699, 6.757], [4.455, 2.186, 7.152], [5.073, 0.924, 6.315], [5.884, 3.383, 10.915], [0.107, 6.549, 11.559], [5.297, 2.321, 8.551], [10.45, 8.149, 7.294], [1.056, 3.74, 7.866], [7.748, 9.04, 16.464], [9.045, 8.014, 8.124], [8.076, 9.159, 7.546], [1.335, 5.568, 24.014], [0.946, 2.537, 16.731], [8.33, 5.568, 24.01], [8.507, 8.354, 18.6], [8.713, 0.406, 14.257], [3.272, 5.44, 19.785], [9.843, 7.688, 17.015], [6.482, 0.226, 20.008], [8.323, 2.758, 24.07], [1.329, 0.317, 24.02], [-0.419, 1.609, 23.648], [-0.415, 0.356, 22.064], [9.366, 5.817, 16.374], [8.337, 9.447, 22.55], [8.335, 0.319, 24.022], [-0.42, 3.082, 22.262], [3.082, 6.857, 23.646], [2.304, 8.0, 16.124], [4.867, 6.899, 19.983], [4.832, 8.007, 24.073], [6.544, 5.664, 19.799], [4.828, 0.317, 24.006], [0.934, 9.973, 13.012], [6.59, 0.35, 22.064], [1.333, 4.195, 22.543], [8.266, 4.368, 20.401], [1.213, 4.643, 20.326], [3.327, 9.24, 18.474], [4.939, 2.951, 18.586], [2.227, 6.584, 18.57], [8.328, 4.193, 22.544], [6.568, 5.604, 22.064], [-0.606, 5.786, 20.015], [3.181, 0.408, 19.76], [-0.532, 4.811, 18.192], [4.825, 4.197, 22.547], [1.335, 2.76, 24.071], [1.387, 9.724, 20.379], [1.332, 8.01, 24.072], [-0.045, 8.696, 14.41], [6.012, 1.082, 14.371], [4.774, 9.615, 20.47], [6.587, 8.328, 22.261], [9.746, 2.288, 19.223], [4.828, 5.565, 24.025], [8.391, 9.903, 20.402], [3.07, 0.348, 22.059], [8.1, 6.948, 20.135], [4.833, 9.439, 22.543], [4.825, 2.758, 24.071], [-0.187, 2.79, 14.313], [3.083, 8.324, 22.253], [6.794, 4.101, 18.325], [3.077, 1.608, 23.64], [1.013, 3.266, 18.56], [3.079, 3.072, 22.246], [4.977, 4.304, 20.406], [6.582, 6.857, 23.648], [-0.415, 8.328, 22.251], [-0.413, 5.605, 22.059], [6.575, 3.078, 22.252], [-0.214, 0.42, 19.95], [-0.415, 6.861, 23.642], [1.334, 9.446, 22.545], [3.086, 5.601, 22.062], [7.043, 6.986, 13.356], [0.606, 5.507, 15.618], [9.807, 9.985, 18.306], [6.578, 1.611, 23.642], [8.337, 8.007, 24.074], [7.5, 6.381, 17.829], [6.998, 1.678, 18.814], [9.633, -0.592, 15.736], [6.553, 9.066, 18.788], [1.428, 8.322, 17.994], [5.363, 10.111, 16.514], [4.505, 5.696, 11.036], [2.506, 9.247, 12.103], [8.463, 4.078, 15.662], [-0.137, 7.577, 19.461], [6.177, 8.734, 14.27], [4.855, 8.366, 18.913], [5.428, 7.571, 16.577], [2.981, 3.736, 18.705], [5.694, 9.79, 12.517], [4.8, 1.596, 20.149], [9.344, 4.963, 13.308], [1.523, 1.603, 19.617], [4.773, 5.309, 18.086], [6.094, 5.538, 16.523], [2.117, 6.408, 15.438], [4.425, 1.25, 15.79], [3.783, 1.314, 17.886], [8.173, 3.092, 18.951]]}, "run_times": ["melt and quench of 2 cells with the learned potential PET-MAD, 64 runs (166 atoms): 2,006 to 6,921 s each on 4 vCPUs (AMD EPYC, Intel Xeon).", "r²SCAN relaxation, 128 runs (166 atoms): 451 to 1,874 s each on 16 vCPUs (AMD EPYC, Intel Xeon).", "HSE06 single point, 4 runs (166 atoms): 658 to 1,834 s each on 16 vCPUs (AMD EPYC, Intel Xeon)."]}